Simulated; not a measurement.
{"series": "H in the N vacancy → the vacancy + H on a nearby anion, in a cell of charge +2, at the vacancy that N104 leaves in a stack of Si₃N₄ on the polar faces of Al₀.₂₅Ga₀.₇₅N, and in stacks of the same bonding, by the channel's share of Al", "what_changes": "the channel's share of Al", "about": "These values are gathered from the members' own records, and the series may have further members that aren't given here. A pair of members is compared in the methods that have both. The methods disagree on it if two put it in opposite orders, each by more than any stated margin, and it's otherwise too close to tell if one is within that margin. Signs are counted likewise. A percentage is null where the mean size is within the margin. Agreement between methods doesn't show that they're right.", "quantities": [{"quantity": "the barrier from the start, in eV", "methods_and_checks": ["Plane-wave PAW DFT, with waves that fade out about a cutoff of 510 eV and end at 561, the one k-point (¼, ¼, ¼) and 0.01 eV of Gaussian smearing. A learned potential proposed each route, and r²SCAN and HSE06 each relaxed its ends and its elastic band, unless a member's note says otherwise. The other hybrids are single points on HSE06's path, and the other functionals on r²SCAN's. Each member has its own lowest route, so the partner atoms can differ, as well as what the series changes. A route has a start and an end. Each is this route's own local minimum, with the reactants or the products side by side, and their lowest form can lie well under it. Against 10 measured activation energies of H₂'s reaction with dangling bonds and of the H's loss, with zero-point terms, HSE06 was 0.35 eV off on average (16% of their size). That missed our marks, but beat predicting no change between like cases. The others' mean misses were: HISS 0.36 eV (17%), r²SCAN 0.39 eV (18%). At the Si and Ge of a channel, its barriers counted from H₂ in the gas were on average 0.33 eV too low (21%), and its energies to free an H atom 0.48 eV too high (18%). Some of the measured barriers count from H₂ dissolved in the oxide, which could move that first error by 0.1 eV (6%) either way. Those are all in Si, SiGe, SiC or SiO₂, and no other material's, passivant's or step's energy was checked."], "members": [{"member": "0%: a vacancy of N, with GaN", "note": "In HSE06 and r²SCAN the top still has the start's bonds unstretched. They change between other images, where a top of their own wasn't climbed, and could be higher. In r²SCAN another route's end, with the products placed otherwise, lies 0.21 eV under this one's, so the barrier from there is that much higher.", "HSE06": 2.27, "HISS": 2.56, "r²SCAN": 2.21}, {"member": "25%: a vacancy of N, with Al₀.₂₅Ga₀.₇₅N", "note": "In r²SCAN another route's end, with the products placed otherwise, lies 0.38 eV under this one's, so the barrier from there is that much higher.", "HSE06": 2.26, "HISS": 2.55, "r²SCAN": 2.2}], "agreement": {"margin": 0.05, "all methods": {"on_each_member's_sign": {"agree": 2, "disagree": 0}, "on_each_pair's_order": {"agree": 0, "disagree": 0, "too_close_to_tell": 1}}, "HISS against HSE06": {"on_each_member's_sign": {"agree": 2, "disagree": 0}, "on_each_pair's_order": {"agree": 0, "disagree": 0, "too_close_to_tell": 1}, "mean_difference": 0.29, "mean_absolute_difference_as_percent_of_the_mean_size": 12.8, "mean_absolute_difference_in_changes_between_members_as_percent_of_their_mean_size": null}, "r²SCAN against HSE06": {"on_each_member's_sign": {"agree": 2, "disagree": 0}, "on_each_pair's_order": {"agree": 0, "disagree": 0, "too_close_to_tell": 1}, "mean_difference": -0.06, "mean_absolute_difference_as_percent_of_the_mean_size": 2.6, "mean_absolute_difference_in_changes_between_members_as_percent_of_their_mean_size": null}}}, {"quantity": "the reverse barrier, in eV", "methods_and_checks": ["Plane-wave PAW DFT, with waves that fade out about a cutoff of 510 eV and end at 561, the one k-point (¼, ¼, ¼) and 0.01 eV of Gaussian smearing. A learned potential proposed each route, and r²SCAN and HSE06 each relaxed its ends and its elastic band, unless a member's note says otherwise. The other hybrids are single points on HSE06's path, and the other functionals on r²SCAN's. Each member has its own lowest route, so the partner atoms can differ, as well as what the series changes. A route has a start and an end. Each is this route's own local minimum, with the reactants or the products side by side, and their lowest form can lie well under it. Against 10 measured activation energies of H₂'s reaction with dangling bonds and of the H's loss, with zero-point terms, HSE06 was 0.35 eV off on average (16% of their size). That missed our marks, but beat predicting no change between like cases. The others' mean misses were: HISS 0.36 eV (17%), r²SCAN 0.39 eV (18%). At the Si and Ge of a channel, its barriers counted from H₂ in the gas were on average 0.33 eV too low (21%), and its energies to free an H atom 0.48 eV too high (18%). Some of the measured barriers count from H₂ dissolved in the oxide, which could move that first error by 0.1 eV (6%) either way. Those are all in Si, SiGe, SiC or SiO₂, and no other material's, passivant's or step's energy was checked."], "members": [{"member": "0%: a vacancy of N, with GaN", "note": "In HSE06 and r²SCAN the top still has the start's bonds unstretched. They change between other images, where a top of their own wasn't climbed, and could be higher. In r²SCAN another route's end, with the products placed otherwise, lies 0.21 eV under this one's, so the barrier from there is that much higher.", "HSE06": 1.11, "HISS": 1.26, "r²SCAN": 1.0}, {"member": "25%: a vacancy of N, with Al₀.₂₅Ga₀.₇₅N", "note": "In r²SCAN another route's end, with the products placed otherwise, lies 0.38 eV under this one's, so the barrier from there is that much higher.", "HSE06": 0.87, "HISS": 0.98, "r²SCAN": 0.76}], "agreement": {"margin": 0.05, "all methods": {"on_each_member's_sign": {"agree": 2, "disagree": 0}, "on_each_pair's_order": {"agree": 1, "disagree": 0}}, "HISS against HSE06": {"on_each_member's_sign": {"agree": 2, "disagree": 0}, "on_each_pair's_order": {"agree": 1, "disagree": 0}, "mean_difference": 0.13, "mean_absolute_difference_as_percent_of_the_mean_size": 13.1, "mean_absolute_difference_in_changes_between_members_as_percent_of_their_mean_size": 16.7}, "r²SCAN against HSE06": {"on_each_member's_sign": {"agree": 2, "disagree": 0}, "on_each_pair's_order": {"agree": 1, "disagree": 0}, "mean_difference": -0.11, "mean_absolute_difference_as_percent_of_the_mean_size": 11.1, "mean_absolute_difference_in_changes_between_members_as_percent_of_their_mean_size": 0.0}}}, {"quantity": "the reaction energy, in eV", "methods_and_checks": ["Plane-wave PAW DFT, with waves that fade out about a cutoff of 510 eV and end at 561, the one k-point (¼, ¼, ¼) and 0.01 eV of Gaussian smearing. A learned potential proposed each route, and r²SCAN and HSE06 each relaxed its ends and its elastic band, unless a member's note says otherwise. The other hybrids are single points on HSE06's path, and the other functionals on r²SCAN's. Each member has its own lowest route, so the partner atoms can differ, as well as what the series changes. A route has a start and an end. Each is this route's own local minimum, with the reactants or the products side by side, and their lowest form can lie well under it. Against 10 measured activation energies of H₂'s reaction with dangling bonds and of the H's loss, with zero-point terms, HSE06 was 0.35 eV off on average (16% of their size). That missed our marks, but beat predicting no change between like cases. The others' mean misses were: HISS 0.36 eV (17%), r²SCAN 0.39 eV (18%). At the Si and Ge of a channel, its barriers counted from H₂ in the gas were on average 0.33 eV too low (21%), and its energies to free an H atom 0.48 eV too high (18%). Some of the measured barriers count from H₂ dissolved in the oxide, which could move that first error by 0.1 eV (6%) either way. Those are all in Si, SiGe, SiC or SiO₂, and no other material's, passivant's or step's energy was checked."], "members": [{"member": "0%: a vacancy of N, with GaN", "note": "In HSE06 and r²SCAN the top still has the start's bonds unstretched. They change between other images, where a top of their own wasn't climbed, and could be higher. In r²SCAN another route's end, with the products placed otherwise, lies 0.21 eV under this one's, so the barrier from there is that much higher.", "HSE06": 1.16, "HISS": 1.3, "r²SCAN": 1.21}, {"member": "25%: a vacancy of N, with Al₀.₂₅Ga₀.₇₅N", "note": "In r²SCAN another route's end, with the products placed otherwise, lies 0.38 eV under this one's, so the barrier from there is that much higher.", "HSE06": 1.39, "HISS": 1.57, "r²SCAN": 1.44}], "agreement": {"margin": 0.05, "all methods": {"on_each_member's_sign": {"agree": 2, "disagree": 0}, "on_each_pair's_order": {"agree": 1, "disagree": 0}}, "HISS against HSE06": {"on_each_member's_sign": {"agree": 2, "disagree": 0}, "on_each_pair's_order": {"agree": 1, "disagree": 0}, "mean_difference": 0.16, "mean_absolute_difference_as_percent_of_the_mean_size": 12.5, "mean_absolute_difference_in_changes_between_members_as_percent_of_their_mean_size": 17.4}, "r²SCAN against HSE06": {"on_each_member's_sign": {"agree": 2, "disagree": 0}, "on_each_pair's_order": {"agree": 1, "disagree": 0}, "mean_difference": 0.05, "mean_absolute_difference_as_percent_of_the_mean_size": 3.9, "mean_absolute_difference_in_changes_between_members_as_percent_of_their_mean_size": 0.0}}}]}